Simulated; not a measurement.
{"formula": "LaVS3", "space_group": "Pnma", "property": "relaxed structure and formation energy", "method": {"name": "r²SCAN", "program": "dft", "known_error": "On compounds other than oxides and halides in our tests, it missed measured formation enthalpies by 0.06 eV per atom and volumes by 1.6% on average. Its competing phases and elements may have used any of our builds. Put on one zero, their energies agreed within 0.13 meV per atom in nine of ten, but about one magnetic run in fifty ended in another state."}, "notes": ["A learned potential took the relaxation's first steps, and DFT finished it. No distortion of lower symmetry was looked for, except any that an order of spins or orbitals brings, so the crystal may be unstable against one.", "The hull is built from a list of measured and predicted phases of these elements, in the same method. Most of those were relaxed by a learned potential and then loosely by DFT, which in a few left the potential's cell as it was.", "In our tests the cohesive energies of 22 transition metals missed by 0.4 eV per atom on average, and a compound carries its elements' errors in proportion.", "A label such as S1 counts that element's sites, in the structure's order.", "Our list of phases has no other structure of this formula, so none was compared.", "The relaxed crystal is itself among the listed phases, one from the Materials Project.", "r²SCAN can choose the wrong magnetic order, or give one to a crystal that really has none."], "caution": "Some of these results are doubtful; see the notes after them.", "structure": {"cell": {"a": 7.829, "b": 3.833, "c": 13.278}, "sites": [["La", "4c", 0.0811, 0.25, 0.168], ["V", "4c", 0.361, 0.25, 0.9527], ["S", "4c", 0.2049, 0.25, 0.7912], ["S", "4c", 0.3298, 0.25, 0.5048], ["S", "4c", 0.4755, 0.25, 0.1126]], "relaxed_in": "r²SCAN", "before_relaxation": {"source": "a calculated one from the Materials Project", "space_group": "Pnma", "cell": {"a": 7.806, "b": 3.837, "c": 13.233}, "sites": [["La", "4c", 0.0778, 0.25, 0.1683], ["V", "4c", 0.3593, 0.25, 0.9536], ["S", "4c", 0.2061, 0.25, 0.7894], ["S", "4c", 0.3301, 0.25, 0.5048], ["S", "4c", 0.4781, 0.25, 0.1128]]}}, "values": {"formation_energy_eV_per_atom": -1.879, "energy_above_hull_meV_per_atom": 0, "cohesive_energy_eV_per_atom": 5.37, "band_gap_eV": 0.33, "gap_is_direct": false, "least_direct_gap_eV": 0.42, "density_g_per_cm3": 4.77, "volume_Å3_per_atom": 19.92, "magnetic_order": "ferromagnetic", "kind_of_order_is_decided_in_this_method": false, "net_moment_μB_per_formula_unit": 2.0, "dimensions_of_bonding": 3, "is_polar": false, "nearest_neighbours_Å": {"V–S": 2.3, "La–S": 2.98}, "neighbours": {"La": "9 S at 2.98 to 3.17 Å, 1 V at 3.60 Å and 2 La at 3.83 Å", "V": "6 S at 2.30 to 2.53 Å and 2 V at 3.16 Å [VS₆ octahedron, angles 79 to 102°]", "S1": "1 V at 2.47 Å and 4 La (2 at 3.00 and 2 at 3.03 Å)", "S2": "2 V at 2.53 Å (99° apart) and 3 La (2 at 2.98 and 1 at 3.02 Å)", "S3": "3 V (1 at 2.30 and 2 at 2.46 Å) and 2 La at 3.03 and 3.17 Å"}, "lowest_mixture_of_other_formulas": [{"formula": "V3S4", "space_group": "C2/m", "share_of_atoms": 0.467, "formation_energy_eV_per_atom": -1.304, "structure_is_from": "the Materials Project"}, {"formula": "La2S3", "space_group": "Pnma", "share_of_atoms": 0.292, "formation_energy_eV_per_atom": -2.517, "structure_is_from": "the Materials Project"}, {"formula": "La10S19", "space_group": "P4_2/n", "share_of_atoms": 0.242, "formation_energy_eV_per_atom": -2.214, "structure_is_from": "the Materials Project"}], "energy_above_that_mixture_meV_per_atom": -2}, "notes_on_the_results": {"notes": ["Through its 9 S, La shares faces with 4 La and 1 V, edges with 2 La and 4 V, and corners with 4 La and 5 V. Through its 6 S, V shares a face with 1 La, edges with 4 La and 4 V, and corners with 5 La.", "The formation energy is relative to double hcp La, bcc V and orthorhombic S₈.", "The magnetic order is undecided, since the lowest states are too close to rank with confidence.", "The gap depends on the order: in r²SCAN and on the same k-points, another state, with opposed spins and no net moment, has a gap that is 0.15 eV wider.", "The band gap is indirect, from a point near k = (0.2, 0, 0.33) to Γ. At their nearest, the two edges' k-points lie 0.23 Å⁻¹ apart. Both edges of the gap belong to the majority spin. The least direct gap within one spin lies at a point near k = (0.07, 0, 0.19). Here k is in the reciprocal axes of the conventional cell.", "Without a U, the gap in r²SCAN of a compound with moments on an open d shell can be several times too narrow."]}, "run_times": {"relaxation_and_ground_state": ["The learned potential PET-OMat, first guess at the structure, which DFT may not use (20 atoms): 16 s on 4 vCPUs (AMD EPYC).", "r²SCAN single point, 5 runs (20 atoms): from 14 s (48 k-points, light settings) to 58 s (48 k-points, spin-polarised, light settings) on 4 vCPUs (AMD EPYC), summing to 2.9 min.", "r²SCAN single point, 16 runs (spin-polarised): from 9 s (20 atoms, 48 k-points, light settings) to 75 s (20 atoms, 240 k-points) on 16 vCPUs (AMD EPYC), summing to 6.5 min.", "r²SCAN relaxation, 3 runs (20 atoms, spin-polarised): from 25 s (60 k-points, 6 steps) to 89 s (120 k-points, 6 steps) on 16 vCPUs (AMD EPYC), summing to 3.2 min.", "r²SCAN single point with band energies, 3 runs (20 atoms, 120 k-points, spin-polarised): from 19 s (bands at 20 k-points) to 38 s (bands at 91 k-points) on 16 vCPUs (AMD EPYC), summing to 76 s.", "Together these used 3.1 vCPU-hours."]}}